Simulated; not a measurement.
{"formula": "InP3O9", "space_group": "Cc", "property": "relaxed structure and formation energy", "method": {"name": "r²SCAN", "program": "dft", "known_error": "On oxides and halides in our tests, it missed measured formation enthalpies by 0.07 eV per atom and volumes by 1% on average. Its competing phases and elements may have used any of our builds. Put on one zero, their energies agreed within 0.13 meV per atom in nine of ten, but about one magnetic run in fifty ended in another state."}, "notes": ["A learned potential took the relaxation's first steps, and DFT finished it. No distortion of lower symmetry was looked for, except any that an order of spins or orbitals brings, so the crystal may be unstable against one.", "The hull is built from a list of measured and predicted phases of these elements, in the same method. Most of those were relaxed by a learned potential and then loosely by DFT, which in a few left the potential's cell as it was.", "A label such as P1 counts that element's sites, in the structure's order.", "The relaxed crystal is itself among the listed phases, one from the Materials Project.", "The gap in r²SCAN is typically 20 to 30% too narrow, by our tests."], "structure": {"cell": {"a": 13.616, "b": 6.611, "c": 9.703, "beta": 127.56}, "sites": [["In", "4a", 0, 0.2352, 0], ["P", "4a", 0.1447, 0.1045, 0.8289], ["P", "4a", 0.2438, 0.4291, 0.7293], ["P", "4a", 0.355, 0.0835, 0.671], ["O", "4a", 0.0367, 0.1198, 0.831], ["O", "4a", 0.1359, 0.0478, 0.2086], ["O", "4a", 0.1605, 0.4167, 0.0973], ["O", "4a", 0.1685, 0.3211, 0.785], ["O", "4a", 0.2599, 0.2599, 0.6267], ["O", "4a", 0.27, 0.073, 0.0189], ["O", "4a", 0.3661, 0.4944, 0.8902], ["O", "4a", 0.397, 0.0142, 0.3372], ["O", "4a", 0.4523, 0.1621, 0.6598]], "relaxed_in": "r²SCAN", "before_relaxation": {"source": "a calculated one from the Materials Project", "space_group": "Cc", "cell": {"a": 13.591, "b": 6.61, "c": 9.68, "beta": 127.48}, "sites": [["In", "4a", 0, 0.2358, 0], ["P", "4a", 0.1448, 0.104, 0.8284], ["P", "4a", 0.2441, 0.4292, 0.7295], ["P", "4a", 0.355, 0.0833, 0.6712], ["O", "4a", 0.0369, 0.1202, 0.8304], ["O", "4a", 0.1357, 0.0474, 0.2078], ["O", "4a", 0.1602, 0.4184, 0.0969], ["O", "4a", 0.17, 0.3194, 0.7858], ["O", "4a", 0.2615, 0.261, 0.6282], ["O", "4a", 0.2692, 0.0702, 0.018], ["O", "4a", 0.3655, 0.496, 0.8902], ["O", "4a", 0.3958, 0.0149, 0.3364], ["O", "4a", 0.453, 0.16, 0.6609]]}}, "values": {"formation_energy_eV_per_atom": -2.265, "energy_above_hull_meV_per_atom": 0, "cohesive_energy_eV_per_atom": 5.2, "band_gap_eV": 5.42, "gap_is_direct": true, "least_direct_gap_eV": 5.42, "density_g_per_cm3": 3.37, "volume_Å3_per_atom": 13.31, "magnetic_order": "none", "dimensions_of_bonding": 3, "is_polar": true, "nearest_neighbours_Å": {"P–O": 1.48, "In–O": 2.12}, "neighbours": {"In": "6 O at 2.12 to 2.15 Å [InO₆ octahedron, angles 81 to 103°]", "P1, P2 and P3": "4 O at 1.48 to 1.60 Å", "O1, O2, O3, O7, O8 and O9": "1 P at 1.48 to 1.49 Å and 1 In at 2.12 to 2.15 Å (P–O–In 137 to 148°)", "O4, O5 and O6": "2 P at 1.58 to 1.60 Å (138 to 146° apart)"}, "lowest_mixture_of_other_formulas": [{"formula": "In4(P2O7)3", "space_group": "P2_1/c", "share_of_atoms": 0.596, "formation_energy_eV_per_atom": -2.249, "structure_is_from": "the Materials Project"}, {"formula": "P2O5", "space_group": "Pnma", "share_of_atoms": 0.404, "formation_energy_eV_per_atom": -2.118, "structure_is_from": "the Materials Project"}], "energy_above_that_mixture_meV_per_atom": -69}, "measured": ["Measured on In(PO3)3 (phase not stated): band gap 5.6 eV.", "Measured: density 3.44 g/cm³ (monoclinic, calculated from lattice parameters).", "Measured: density 3.41 g/cm³ (monoclinic, experimental density).", "Measured: volume 13.12 Å³/atom (diffraction)."], "notes_on_the_results": {"notes": ["Through its 6 O, In shares corners with 6 P. Through its 4 O, each P shares corners with 2 In and 2 P (P–O–P 138 to 146°).", "The formation energy is relative to tetragonal In, black P (measured enthalpies usually start from red P or else from white P, which lies higher) and O₂ molecules.", "Another structure of this formula, one from the Materials Project in space group Cc too, lies 4 meV per atom below the crystal, which counts as a tie, and has nearly the same volume.", "No moments survive from a start with parallel spins.", "The band gap is direct, at Γ."]}, "run_times": {"relaxation_and_ground_state": ["The learned potential PET-MAD, first guess at the structure, which DFT may not use (26 atoms): 10 s on 4 vCPUs (AMD EPYC).", "r²SCAN single point, 2 runs (26 atoms): 13 s (36 k-points, spin-polarised) and 13 s (120 k-points) on 16 vCPUs (AMD EPYC).", "r²SCAN relaxation (26 atoms, 36 k-points, 5 steps): 9 s on 16 vCPUs (AMD EPYC).", "r²SCAN single point with band energies (26 atoms, 36 k-points, bands at 83 k-points): 23 s on 16 vCPUs (AMD EPYC).", "r²SCAN single point with band energies (26 atoms, 36 k-points, bands at 5 k-points): 19 s on 4 vCPUs (AMD EPYC).", "Together these used 17 vCPU-minutes."]}}